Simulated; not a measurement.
{"formula": "Sc4AsSe4", "space_group": "I4/m", "property": "relaxed structure and formation energy", "method": {"name": "r²SCAN", "program": "dft", "known_error": "On compounds other than oxides and halides in our tests, it missed measured formation enthalpies by 0.06 eV per atom and volumes by 1.6% on average. Its competing phases and elements may have used any of our builds. Put on one zero, their energies agreed within 0.13 meV per atom in nine of ten, but about one magnetic run in fifty ended in another state."}, "notes": ["A learned potential took the relaxation's first steps, and DFT finished it. No distortion of lower symmetry was looked for, except any that an order of spins or orbitals brings, so the crystal may be unstable against one.", "The hull is built from a list of measured and predicted phases of these elements, in the same method. Most of those were relaxed by a learned potential and then loosely by DFT, which in a few left the potential's cell as it was.", "In our tests the cohesive energies of 22 transition metals missed by 0.4 eV per atom on average, and a compound carries its elements' errors in proportion.", "The states at the Fermi level are averaged over about 0.1 eV.", "The formation energy is relative to hcp Sc (ferromagnetic in r²SCAN, unlike the real metal; the moments lower that metal by about 40 meV per Sc atom), black As (not its usual form) and trigonal Se.", "Our list of phases has no other structure of this formula, so none was compared."], "values": {"formation_energy_eV_per_atom": -1.81, "energy_above_hull_meV_per_atom": 78, "cohesive_energy_eV_per_atom": 5.04, "band_gap_eV": 0.0, "states_at_fermi_level_per_eV_per_atom": 0.3, "unenhanced_sommerfeld_coefficient_mJ_per_K2_per_mol_of_atoms": 0.72, "density_g_per_cm3": 4.69, "volume_Å3_per_atom": 22.47, "magnetic_order": "none", "dimensions_of_bonding": 3, "is_polar": false, "nearest_neighbours_Å": {"Sc–As": 2.61, "Sc–Se": 2.71}, "neighbours": {"Sc": "1 As at 2.61 Å and 5 Se at 2.71 to 2.80 Å [ScAsSe₅ octahedron]", "As": "4 Sc at 2.61 Å", "Se": "5 Sc at 2.71 to 2.80 Å"}, "shortest_distances_of_other_pairs_Å": {"Sc–Sc": 3.7}, "lowest_mixture_of_other_formulas": [{"formula": "Sc3Se4", "space_group": "C2/m", "share_of_atoms": 0.583, "formation_energy_eV_per_atom": -1.966, "structure_is_by_analogy": true}, {"formula": "Sc5As4Se", "space_group": "I4/m", "share_of_atoms": 0.278, "formation_energy_eV_per_atom": -1.685, "structure_is_by_analogy": true}, {"formula": "Sc2Se3", "space_group": "Fddd", "share_of_atoms": 0.139, "formation_energy_eV_per_atom": -1.97, "structure_is_from": "the Materials Project"}], "energy_above_that_mixture_meV_per_atom": 78}, "structure": {"cell": {"a": 8.592, "c": 5.477}, "sites": [["Sc", "8h", 0.0975, 0.2881, 0], ["As", "2a", 0, 0, 0], ["Se", "8h", 0.1968, 0.5989, 0]], "relaxed_in": "r²SCAN", "before_relaxation": {"source": "a calculated one from the Alexandria database", "space_group": "I4/m", "cell": {"a": 8.598, "c": 5.498}, "sites": [["Sc", "8h", 0.0969, 0.2898, 0], ["As", "2a", 0, 0, 0], ["Se", "8h", 0.1993, 0.5983, 0]]}}, "notes_on_the_results": {"notes": ["Through its 1 As and 5 Se, Sc shares edges with 9 Sc, and corners with 5 Sc (Sc–As/Se–Sc 175 to 180°).", "No lower state came from starting with parallel spins."]}, "run_times": {"relaxation_and_ground_state": ["The learned potential PET-MAD, first guess at the structure, which DFT may not use (9 atoms): 14 s on 4 vCPUs (AMD EPYC).", "r²SCAN single point, 5 runs (9 atoms): from 8 s (160 k-points, spin-polarised, light settings) to 13 s (500 k-points) on 4 vCPUs, summing to 50 s.", "r²SCAN relaxation (9 atoms, 180 k-points, 4 steps): 10 s on 4 vCPUs (AMD EPYC 9R45).", "r²SCAN single point with band energies (9 atoms, 256 k-points, bands at 191 k-points): 50 s on 4 vCPUs (Intel Xeon).", "Together these used 8.3 vCPU-minutes."]}}